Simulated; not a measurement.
{"formula": "LaRh2GeN", "space_group": "Cmcm", "property": "relaxed structure and formation energy", "method": {"name": "r²SCAN", "program": "dft", "known_error": "On compounds other than oxides and halides in our tests, it missed measured formation enthalpies by 0.06 eV per atom and volumes by 1.6% on average. Its competing phases and elements may have used any of our builds. Put on one zero, their energies agreed within 0.13 meV per atom in nine of ten, but about one magnetic run in fifty ended in another state."}, "notes": ["A learned potential took the relaxation's first steps, and DFT finished it. No distortion of lower symmetry was looked for, except any that an order of spins or orbitals brings, so the crystal may be unstable against one.", "The hull is built from a list of measured and predicted phases of these elements, in the same method. Most of those were relaxed by a learned potential and then loosely by DFT, which in a few left the potential's cell as it was.", "In our tests the cohesive energies of 22 transition metals missed by 0.4 eV per atom on average, and a compound carries its elements' errors in proportion.", "The states at the Fermi level are averaged over about 0.1 eV.", "The formation energy is relative to double hcp La, fcc Rh, diamond Ge and N₂ molecules.", "Our list of phases has no other structure of this formula, so none was compared."], "values": {"formation_energy_eV_per_atom": -0.842, "energy_above_hull_meV_per_atom": 74, "cohesive_energy_eV_per_atom": 5.54, "band_gap_eV": 0.0, "states_at_fermi_level_per_eV_per_atom": 0.71, "unenhanced_sommerfeld_coefficient_mJ_per_K2_per_mol_of_atoms": 1.67, "density_g_per_cm3": 8.82, "volume_Å3_per_atom": 16.24, "magnetic_order": "none", "dimensions_of_bonding": 3, "is_polar": false, "nearest_neighbours_Å": {"Rh–N": 2.01, "Rh–Ge": 2.49, "La–N": 2.64}, "neighbours": {"La": "4 N at 2.64 Å, 3 Ge (1 at 3.22 and 2 at 3.35 Å), 8 Rh (4 at 3.24 and 4 at 3.39 Å) and 4 La at 3.73 Å", "Rh": "1 N at 2.01 Å, 3 Ge (1 at 2.49 and 2 at 2.50 Å), 3 Rh (2 at 2.85 and 1 at 2.93 Å) and 4 La (2 at 3.24 and 2 at 3.39 Å)", "Ge": "6 Rh (2 at 2.49 and 4 at 2.50 Å) and 3 La (1 at 3.22 and 2 at 3.35 Å)", "N": "2 Rh at 2.01 Å (180° apart) and 4 La at 2.64 Å [NRh₂La₄ octahedron]"}, "shortest_distances_of_other_pairs_Å": {"Ge–Ge": 3.73}, "lowest_mixture_of_other_formulas": [{"formula": "LaRh6Ge4", "space_group": "P-6m2", "share_of_atoms": 0.55, "formation_energy_eV_per_atom": -0.785, "structure_is_from": "the Materials Project"}, {"formula": "La2RhN3", "space_group": "Immm", "share_of_atoms": 0.3, "formation_energy_eV_per_atom": -1.102, "structure_is_by_analogy": true}, {"formula": "LaN", "space_group": "I4mm", "share_of_atoms": 0.1, "formation_energy_eV_per_atom": -1.531, "structure_is_from": "our own calculations"}, {"formula": "Rh", "share_of_atoms": 0.05}], "energy_above_that_mixture_meV_per_atom": 74}, "structure": {"cell": {"a": 3.73, "b": 12.014, "c": 7.248}, "sites": [["La", "4c", 0, 0.4633, 0.25], ["Rh", "8f", 0, 0.1648, 0.0479], ["Ge", "4c", 0, 0.7314, 0.25], ["N", "4a", 0, 0, 0]], "relaxed_in": "r²SCAN", "before_relaxation": {"source": "a calculated one from the Alexandria database", "space_group": "Cmcm", "cell": {"a": 3.741, "b": 12.125, "c": 7.317}, "sites": [["La", "4c", 0, 0.464, 0.25], ["Rh", "8f", 0, 0.1637, 0.0481], ["Ge", "4c", 0, 0.7326, 0.25], ["N", "4a", 0, 0, 0]]}}, "notes_on_the_results": {"notes": ["Through its 4 N, La shares edges with 4 La, and corners with 4 La (La–N–La 180°). That count leaves out Rh and Ge.", "The LaN in the mixture lies 12 meV per atom below a measured form, which is in space group Fm-3m (COD 1537959).", "No lower state came from starting with parallel or opposed spins."]}, "run_times": {"relaxation_and_ground_state": ["The learned potential PET-MAD, first guess at the structure, which DFT may not use (10 atoms): 10 s on 4 vCPUs (AMD EPYC).", "r²SCAN single point, 9 runs (10 atoms): from 11 s (240 k-points, light settings) to 35 s (240 k-points, spin-polarised, light settings) on 4 vCPUs, summing to 3.3 min.", "r²SCAN single point, 3 runs (spin-polarised, light settings): from 12 s (10 atoms, 240 k-points) to 19 s (20 atoms, 150 k-points) on 16 vCPUs (AMD EPYC), summing to 44 s.", "r²SCAN relaxation (10 atoms, 240 k-points, 6 steps): 14 s on 16 vCPUs (AMD EPYC).", "r²SCAN single point with band energies (10 atoms, 288 k-points, bands at 244 k-points): 10 s on 16 vCPUs (AMD EPYC).", "Together these used 32 vCPU-minutes."]}}